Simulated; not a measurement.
{"formula": "CaPt2Sn2", "space_group": "P2_1/m", "property": "Mössbauer parameters", "of": {"nucleus": "119Sn"}, "method": {"name": "r²SCAN", "program": "dft", "known_error": "In our tests its isomer shifts missed 27 measured ones by 0.12 mm/s on average, and its splittings were typically a quarter off, and too large for tin(II)."}, "notes": ["The parameters are for atoms at rest. Velocities are for the γ ray of 23.87 keV. The splitting has the sign of eQVzz, for the excited level's tabulated quadrupole moment Q of −132 mb (Stone, IAEA, INDC(NDS)-0833, 2021). A site's number counts its element's sites in the structure's order.", "The isomer shift is against CaSnO₃ or SnO₂, from the density at the nucleus by a straight line that is fitted to the measured shifts of 27 sites. How well it ranks similar crystals hasn't been tested.", "Spin–orbit coupling is left out, which can move the gradients at and beside Pt and Sn. In our tests it moved some heavy elements' by next to nothing, and Bi's in Bi₂Se₃ by over half."], "values": {"sites": {"Sn1": {"isomer_shift_mm_per_s": 1.66, "quadrupole_splitting_mm_per_s": -0.48, "Vzz_1e21_V_per_m2": 5.45, "asymmetry": 0.64, "Vzz_axis": "towards a neighbouring Pt"}, "Sn2": {"isomer_shift_mm_per_s": 1.69, "quadrupole_splitting_mm_per_s": 0.73, "Vzz_1e21_V_per_m2": -8.64, "asymmetry": 0.29, "Vzz_axis": "at 59° to its shortest bond (to Pt)"}}, "mean_isomer_shift_mm_per_s": 1.67}, "structure": {"cell": {"a": 4.775, "b": 4.596, "c": 10.277, "beta": 94.92}, "sites": [["Ca", "2e", 0.2404, 0.25, 0.2435], ["Pt", "2e", 0.2827, 0.25, 0.6292], ["Pt", "2e", 0.8281, 0.25, 0.0047], ["Sn", "2e", 0.3095, 0.25, 0.885], ["Sn", "2e", 0.7589, 0.25, 0.505]], "relaxed_in": "r²SCAN", "starting_structure": "a calculated one, made by putting other elements into a structure from the Materials Project or the Crystallography Open Database and relaxing it with the learned potential PET-OMat"}, "ground_state": {"method": "r²SCAN", "program": "dft", "energy_above_hull_meV_per_atom": 35, "magnetic_order": "none"}, "notes_on_the_results": {"notes": ["By Löwdin's projections, Sn1's valence shell holds 1.45 s and 2.84 p electrons, of which the p orbital along the axis of Vzz holds 0.91 electrons, and the two across it 0.97 each on average; Sn2's valence shell holds 1.43 s and 2.81 p electrons, of which the p orbital along the axis of Vzz holds 1.07 electrons, and the two across it 0.87 each on average. These counts move charge from anions to cations, so they compare only between sites with like neighbours, and to about 0.03 electron. In our tests such counts followed large changes of a gradient, but not always those of about 10%. In a few test crystals an s electron was worth about +3.6 mm/s of shift, and a p electron −0.4."]}, "run_times": {"this_property": ["r²SCAN single point with electric field gradients, 2 runs (10 atoms): 25 s (880 k-points) and 27 s (1,890 k-points) on 16 vCPUs (AMD EPYC).", "r²SCAN single point (10 atoms, 432 k-points): 25 s on 16 vCPUs (Intel Xeon).", "Together these used 21 vCPU-minutes."]}}